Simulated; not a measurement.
{"formula": "BN", "space_group": "P6_3mc", "property": "Seebeck coefficient against doping and temperature", "of": {"carriers": "electrons"}, "method": {"name": "Boltzmann equation at a constant relaxation time, on HSE06's bands with spin–orbit coupling, as our own script fitted them to its levels and r²SCAN's", "program": "The DFT code and BoltzTraP2 26.3.1"}, "notes": ["BoltzTraP2 interpolated the bands from 198 k-points that symmetry leaves distinct, and misses further points near the edges by about 1 meV.", "Each mass is that of one parabolic band with as many electrons and the same conductivity or Seebeck coefficient.", "The values without an axis are for grains of all orientations side by side.", "While one sign of carrier conducts, the coefficient depends on how the relaxation time changes with energy, and not on its length. The second set of values has scattering in proportion to the density of states, which in doped crystals missed measurements by more, nearly always falling short, and sometimes had the wrong sign.", "The highest power factor is sought among the dopings of 10¹⁷ to 10²¹ per cm³ that give the coefficient the carriers' own sign, and leave the Fermi level within 0.5 eV of the gap.", "Doping only moves the Fermi level in the static crystal's bands, which is crude at 10²¹ per cm³. Phonon drag and polarons are left out, and whether the crystal can be so doped or so heated isn't calculated.", "The remaining notes are on the crystal's structure and ground state.", "The gap in r²SCAN is typically 20 to 30% too narrow, by our tests."], "caution": "Some of these results are doubtful; see the notes after them.", "values": {"net_doping_per_cm3": [1e+18, 1e+19, 1e+20, 1e+21], "seebeck_coefficient_microvolt_per_K": {"300 K": [-437, -244, -86, null], "600 K": [-527, -330, -149, null], "900 K": [-579, -382, -193, null]}, "seebeck_coefficient_with_scattering_by_density_of_states_microvolt_per_K": {"300 K": [-389, -201, -60, null], "600 K": [-481, -286, -113, null], "900 K": [-533, -337, -153, null]}, "seebeck_coefficient_by_axis_microvolt_per_K": {"a": {"300 K": [-437, -244, -86, null], "600 K": [-527, -330, -149, null], "900 K": [-579, -382, -193, null]}, "c": {"300 K": [-437, -244, -86, null], "600 K": [-527, -330, -149, null], "900 K": [-579, -382, -193, null]}}, "conductivity_over_relaxation_time_1e18_per_ohm_m_s": {"300 K": [0.071, 0.71, 7.0, null], "600 K": [0.07, 0.7, 7.0, null], "900 K": [0.07, 0.7, 6.9, null]}, "conductivity_over_relaxation_time_by_axis_1e18_per_ohm_m_s": {"a": {"300 K": [0.058, 0.58, 5.7, null], "600 K": [0.058, 0.58, 5.7, null], "900 K": [0.057, 0.57, 5.7, null]}, "c": {"300 K": [0.097, 0.96, 9.6, null], "600 K": [0.096, 0.96, 9.5, null], "900 K": [0.095, 0.95, 9.4, null]}}, "fermi_level_above_the_conduction_band_bottom_eV": {"300 K": [-0.07, 0.0, 0.12, null], "600 K": [-0.19, -0.06, 0.1, null], "900 K": [-0.33, -0.15, 0.07, null]}, "conductivity_mass_in_electron_masses": {"300 K": [0.4, 0.4, 0.4, null], "600 K": [0.4, 0.4, 0.4, null], "900 K": [0.4, 0.41, 0.41, null]}, "seebeck_mass_in_electron_masses": {"300 K": [0.65, 0.65, 0.65, null], "600 K": [0.65, 0.65, 0.65, null], "900 K": [0.65, 0.65, 0.65, null]}, "highest_power_factor_over_relaxation_time_1e10_W_per_m_K2_s": {"300 K": 5.5, "600 K": 16, "900 K": 28}, "doping_at_that_power_factor_per_cm3": {"300 K": 5e+19, "600 K": 1e+20, "900 K": 2e+20}, "seebeck_coefficient_at_that_power_factor_microvolt_per_K": {"300 K": -130, "600 K": -131, "900 K": -133}, "gap_of_these_bands_eV": 6.52}, "structure": {"cell": {"a": 2.544, "c": 4.208}, "sites": [["B", "2b", "1/3", "2/3", 0], ["N", "2b", "1/3", "2/3", 0.3746]], "relaxed_in": "r²SCAN", "starting_structure": "a calculated one from the Materials Project"}, "ground_state": {"method": "r²SCAN", "program": "dft", "energy_above_hull_meV_per_atom": 78, "magnetic_order": "none"}, "notes_on_the_results": {"notes": ["The bands are r²SCAN's, corrected by a fit to HSE06's own levels at 78 k-points. Near the edges the fit misses a point that is left out of it by about 1 meV, on average.", "The bands have a gap of 6.52 eV, against a gap of 5.75 eV in r²SCAN with spin–orbit coupling.", "Within 0.3 eV of their bottom, the conduction bands have minima at K (2 valleys). Valleys with a barrier of under 15 meV between them count as one.", "A null Seebeck coefficient at one doping is where the Fermi level would lie over 0.5 eV beyond the gap, which wasn't calculated.", "The remaining notes are on the crystal's structure and ground state.", "The crystal lies 78 meV per atom above another structure of this formula, a measured one (COD 9008997) in space group P6_3/mmc, whose strongest bonds, judged by their lengths, form layers."], "on_the_method": {"known_error": "In our only tests with gaps over 1 eV in r²SCAN, on three oxides and TiCoSb, whose gaps reach 2.2 eV, it fell short of all 14 measured coefficients, typically by a third."}}, "run_times": {"this_property": ["r²SCAN+SOC single point with band energies, 5 runs (4 atoms, 486 k-points): from 5 s (bands at 30 k-points) to 8 s (bands at 73 k-points) on 4 vCPUs (AMD EPYC), summing to 33 s.", "Gaussian-process model of a hybrid's correction to the bands, 3 runs: 1 to 2 s each on 4 vCPUs (Intel Xeon), summing to 5 s.", "HSE06+SOC single point with band energies, 2 runs (4 atoms, 320 k-points, light settings): 19 s (bands at 28 k-points) and 19 s (bands at 20 k-points) on 16 vCPUs (AMD EPYC).", "BoltzTraP2, band interpolation and Boltzmann transport (4 atoms, 8 bands, 198 irreducible k-points): 27 s on 4 vCPUs (Intel Xeon).", "BoltzTraP2, band interpolation and search for valleys (4 atoms, 8 bands, 198 irreducible k-points): 17 s on 4 vCPUs (Intel Xeon).", "Together these used 16 vCPU-minutes."]}}